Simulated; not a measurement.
{"material": "amorphous Si₈₁B₁₉ oxynitride with 6% N", "nominal_atomic_percent": {"B": 6.67, "N": 3.89, "O": 61.01, "Si": 28.43}, "how_its_cells_were_made": "The learned potential PET-MAD-S 1.6 cooled 6 melts of about 98 atoms (starting temperature 4400 to 4500 K) at 120 K/ps, with its pressure corrected to DFT's, to 45% of their starting temperature, and then to 300 K in a few ps. VASP, in r²SCAN+rVV10 without spin, then relaxed each glass's atoms and volume at 0 K. Springs kept the hot anions from pairing. So fast a quench leaves more disorder than a real glass has, and the composition may really crystallise or unmix.", "caution": "Some of these results are doubtful; see the notes after them.", "cells": 6, "density": {"method": "The volume that VASP's r²SCAN+rVV10 gave after the learned potential's quench.", "known_error": "It was 4% from the measured density (root mean square) in 45 oxide glasses and dense films.", "g_per_cm3": 2.22}, "thermal_conductivity": {"method": "Calculated by the harmonic theory of Allen and Feldman, in r²SCAN+rVV10 without spin, by our plane-wave PAW DFT code. That relaxed each cell's atoms again at its volume, to 0.003 eV/Å, and found its force constants by perturbation theory, at 500 eV and Γ. They were interpolated to 4×4×4 wavevectors, with the long-ranged forces of the Born charges. A mode's diffusivity sums its couplings to the others by the heat flux, and we gave that sum's delta function a Gaussian's standard deviation of 1.6 to 1.7 meV, which is four spacings of the lower half of the modes. The modes have Bose–Einstein statistics, and the structure is frozen at every temperature. Anharmonicity, the long free paths of sound waves, any electrons' heat and a film's interfaces are left out.", "known_error": "It usually reads low, and it failed its check on films. For about 55 bulk oxide glasses at room temperature, it gave a median 0.8 of the measured value, and 0.65 to 1.1 for eight in ten. About a quarter of those were measured as diffusivities, which we multiplied by our own heat capacities. For 19 oxide and nitride films the median was 0.8 too, but that range was 0.5 to 1.6, and it predicted the changes between one laboratory's films no better than assuming none. In–Zn and In–Ga–Zn oxides read 0.45 to 0.75, and no oxide of Hf or Zr could be checked. Other temperatures are nearly unchecked, and the cold values can be much lower still, as Si₃N₄'s was at 100 K.", "numerical_tests": "In tests on three to fourteen oxide cells each, other k-points, a higher cutoff or HSE06 moved the value at 300 K by under 2%. Twice the atoms moved Al₂O₃'s by 2%, and SiO₂'s by −1 ± 8%. VASP's force constants, with our own sum, agreed within 3% in two cells.", "at_300_k_w_per_m_k": 0.833, "its_standard_error_over_the_cells": 0.03, "by_cell_at_300_k_w_per_m_k": {"1": 0.882, "2": 0.914, "3": 0.817, "4": 0.893, "5": 0.76, "6": 0.735}, "thermal_diffusivity_at_300_k_mm2_per_s": 0.501, "by_temperature_w_per_m_k": {"100 K": 0.405, "150 K": 0.567, "200 K": 0.683, "250 K": 0.768, "300 K": 0.833, "400 K": 0.924, "500 K": 0.982, "600 K": 1.02}}, "minimum_thermal_conductivity": {"method": "Cahill and Pohl's formula, for comparison, with the speeds of sound from Voigt's averages of VASP's r²SCAN+rVV10 elastic constants. For those a learned potential proposed how the ions follow a strain.", "known_error": "For about 75 oxides and nitrides, the value at 300 K was a median 1.0 times the measured one, and 0.7 to 1.6 for eight in ten. Such cells' Young's moduli average about a fifth under the measured ones, so the speeds are probably a tenth low.", "longitudinal_and_transverse_speeds_km_per_s": [5.55, 3.37], "at_300_k_w_per_m_k": 1.0, "at_high_temperature_w_per_m_k": 1.2}, "thermodynamics": {"method": "Our harmonic sums over the same r²SCAN+rVV10 modes of our DFT code, at constant volume.", "known_error": "They weren't checked against measurements. They leave out anharmonicity, expansion, the glass transition and the configurational entropy.", "heat_capacity_j_per_g_k": {"100 K": 0.262, "150 K": 0.413, "200 K": 0.543, "250 K": 0.654, "300 K": 0.75, "400 K": 0.899, "500 K": 1.0, "600 K": 1.08}, "vibrational_entropy_at_300_k_j_per_k_and_mole_of_atoms": 13.5, "zero_point_energy_mev_per_atom": 110.0}, "vibrations": {"method": "Our sums over the same harmonic r²SCAN+rVV10 modes and Allen–Feldman diffusivities of our DFT code, with the cells pooled. A participation ratio is 1 where all atoms share a mode's energy equally.", "known_error": "They weren't checked against measurements. In four cells of various glasses, VASP's wavenumbers agreed within about 5 cm⁻¹ (root mean square). So small a cell describes the lowest band poorly, and overstates a localised mode's participation ratio.", "columns": ["per cent of the modes", "their mean diffusivity in mm²/s", "per cent of the conductivity at 300 K", "their mean participation ratio at Γ", "per cent of the infrared intensity at Γ, by the Born charges of every cell"], "by_wavenumber_per_cm": {"0 to 100": [5.8, 0.881, 17.6, 0.48, 0.0], "100 to 200": [10.9, 0.727, 26.5, 0.48, 0.2], "200 to 300": [10.9, 0.582, 19.8, 0.48, 0.6], "300 to 400": [12.2, 0.457, 15.5, 0.47, 3.0], "400 to 500": [11.0, 0.324, 8.7, 0.44, 7.4], "500 to 600": [5.6, 0.269, 3.1, 0.36, 3.1], "600 to 700": [6.1, 0.322, 3.3, 0.29, 3.0], "700 to 800": [6.3, 0.313, 2.6, 0.3, 4.0], "800 to 900": [6.9, 0.153, 1.1, 0.23, 7.9], "900 to 1000": [4.5, 0.069, 0.3, 0.11, 8.6], "1000 to 1100": [7.3, 0.165, 0.7, 0.17, 32.7], "1100 to 1200": [6.4, 0.25, 0.7, 0.21, 11.6], "1200 to 1300": [2.5, 0.142, 0.1, 0.09, 4.4], "1300 to 1400": [2.0, 0.134, 0.1, 0.06, 7.1], "1400 to 1500": [1.4, 0.189, 0.0, 0.06, 5.1], "1500 to 1600": [0.1, 0.074, 0.0, 0.02, 0.3], "1900 to 2000": [0.1, 0.035, 0.0, 0.02, 0.4], "2000 to 2100": [0.1, 0.032, 0.0, 0.02, 0.7]}}, "dielectric_response": {"method": "Perturbation theory in r²SCAN+rVV10 by our DFT code, on a shifted 2×2×2 mesh, with the ions' part from the harmonic modes at Γ. One soft mode can dominate that part in a cell, so these are medians over every cell.", "known_error": "These weren't themselves checked against measurements. In 356 oxide cells both constants were a median 2% above those of a method in VASP, whose static constant erred by about 25% against measured oxides. That one was 1.6 to 1.8 times too high for five of nine films with much La or Zr, and only 0.4 to 0.6 of the four highest measured constants, those of Nb₂O₅, SrTa₂O₆, LaLuO₃ and a bismuth borate.", "electronic_dielectric_constant": 2.2, "static_dielectric_constant": 3.84, "mean_born_charges_e": {"B": 2.15, "N": -1.82, "O": -1.6, "Si": 3.15}}, "notes_on_the_results": {"caution": ["In these cells, as last relaxed in r²SCAN+rVV10 by our DFT code, boron has only two neighbours within 2 Å at 3 of 39 sites. The learned potential's fast quench often leaves such atoms, which a real glass needn't have. In r²SCAN+rVV10, cells with them typically have a harmonic mode at 1,800 to 2,100 cm⁻¹, which cells without them lack."]}, "run_times": ["r²SCAN+rVV10 relaxation, perturbation theory with a field and Allen–Feldman sums in our DFT code, 6 runs (97 to 102 atoms): 337 to 522 s each on 16 vCPUs (AMD EPYC)."]}